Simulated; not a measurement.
{"formula": "Cs2TeI", "space_group": "Cmcm", "property": "relaxed structure and formation energy", "method": {"name": "r²SCAN+rVV10", "program": "dft"}, "notes": ["A learned potential took the relaxation's first steps, and DFT finished it. No distortion of lower symmetry was looked for, except any that an order of spins or orbitals brings, so the crystal may be unstable against one.", "The values with spin–orbit coupling rest on a further run, with no atom moved. All the others leave it out.", "The hull is built from a list of measured and predicted phases of these elements, in the same method. Most of those were relaxed by a learned potential and then loosely by DFT, which in a few left the potential's cell as it was.", "The formation energy is relative to bcc Cs, trigonal Te and solid I₂.", "Our list of phases has no other structure of this formula, so none was compared."], "caution": "Some of these results are doubtful; see the notes after them.", "values": {"formation_energy_eV_per_atom": -1.374, "energy_above_hull_meV_per_atom": 79, "cohesive_energy_eV_per_atom": 2.75, "band_gap_eV": 0.0, "states_at_fermi_level_per_eV_per_atom": 0.08, "unenhanced_sommerfeld_coefficient_mJ_per_K2_per_mol_of_atoms": 0.19, "density_g_per_cm3": 4.71, "volume_Å3_per_atom": 45.85, "magnetic_order": "none", "formation_energy_with_spin_orbit_eV_per_atom": -1.368, "band_gap_with_spin_orbit_eV": 0.0, "states_at_fermi_level_with_spin_orbit_per_eV_per_atom": 0.08, "dimensions_of_bonding": 3, "is_polar": false, "nearest_neighbours_Å": {"Te–Te": 3.22, "Cs–Te": 3.61, "Cs–I": 3.76}, "neighbours": {"Cs": "4 Te (1 at 3.61, 2 at 4.29 and 1 at 4.36 Å), 4 I (2 at 3.76, 1 at 3.89 and 1 at 4.00 Å) and 2 Cs at 4.01 Å", "Te": "2 Te at 3.22 Å (140° apart) and 8 Cs (2 at 3.61, 4 at 4.29 and 2 at 4.36 Å)", "I": "8 Cs (4 at 3.76, 2 at 3.89 and 2 at 4.00 Å)"}, "lowest_mixture_of_other_formulas": [{"formula": "CsI", "space_group": "Pm-3m", "share_of_atoms": 0.5, "formation_energy_eV_per_atom": -1.802, "structure_is_from": "the Materials Project"}, {"formula": "Cs2Te2", "space_group": "Pbam", "share_of_atoms": 0.5, "formation_energy_eV_per_atom": -1.103, "structure_is_from": "the Materials Project"}], "energy_above_that_mixture_meV_per_atom": 79}, "structure": {"cell": {"a": 9.995, "b": 12.105, "c": 6.063}, "sites": [["Cs", "8g", 0.2784, 0.1443, 0.25], ["Te", "4c", 0, 0.9546, 0.25], ["I", "4c", 0, 0.3688, 0.25]], "relaxed_in": "r²SCAN+rVV10", "before_relaxation": {"source": "a calculated one from the Alexandria database", "space_group": "Cmcm", "cell": {"a": 9.833, "b": 17.567, "c": 5.766}, "sites": [["Cs", "8g", 0.2374, 0.132, 0.25], ["Te", "4c", 0, 0.9712, 0.25], ["I", "4c", 0, 0.315, 0.25]]}}, "notes_on_the_results": {"notes": ["The states at the Fermi level are averaged over about 0.1 eV. Its bands overlap so little that this average may be what gives it most of them, so they and the Sommerfeld coefficient are only rough.", "The crystal's relaxation moved far from the starting structure.", "Weak moments appear on a coarse mesh of k-points, but not on the finest.", "It has no gap, as the valence and conduction bands overlap, by at least 0.18 eV.", "With spin–orbit coupling it has no gap, as the valence and conduction bands overlap by at least 0.19 eV. Without it there is none, as they overlap by at least 0.18 eV. The two overlaps come from different k-points, so a change in them needn't all be the coupling's.", "Its bands, in r²SCAN+rVV10, touch or overlap only slightly, and that functional can close a real gap."], "on_the_method": {"known_error": "On compounds with a large volume per atom in our tests, it missed measured formation enthalpies by 0.06 eV per atom and volumes by 1.7% on average. Its competing phases and elements may have used any of our builds. Put on one zero, their energies agreed within 0.13 meV per atom in nine of ten, but about one magnetic run in fifty ended in another state."}}, "run_times": {"relaxation_and_ground_state": ["The learned potential PET-MAD, first guess at the structure, which DFT may not use (8 atoms): 24 s on 4 vCPUs (Intel Xeon).", "r²SCAN+rVV10 single point, 4 runs (8 atoms): from 14 s (24 k-points, spin-polarised) to 27 s (90 k-points, spin-polarised, light settings) on 4 vCPUs (Intel Xeon), summing to 84 s.", "r²SCAN+rVV10 relaxation, 6 runs (8 atoms): from 16 s (250 k-points, spin-polarised, 5 steps) to 60 s (250 k-points, spin-polarised, 6 steps) on 16 vCPUs, summing to 3.2 min.", "r²SCAN+rVV10 single point with band energies, 2 runs (8 atoms, 120 k-points): 18 s (bands at 134 k-points) and 20 s (bands at 334 k-points) on 16 vCPUs (Intel Xeon).", "r²SCAN+rVV10 single point with band energies (8 atoms, 120 k-points, bands at 13 k-points): 22 s on 4 vCPUs (Intel Xeon).", "r²SCAN+rVV10 single point with density of states (8 atoms, 54 k-points, 432-point k-mesh for the density of states): 14 s on 16 vCPUs (Intel Xeon).", "r²SCAN+rVV10+SOC single point with density of states (8 atoms, 54 k-points, 432-point k-mesh for the density of states): 19 s on 16 vCPUs (Intel Xeon).", "r²SCAN+rVV10+SOC single point with band energies (8 atoms, 54 k-points, bands at 12 k-points): 17 s on 16 vCPUs (Intel Xeon).", "Together these used 84 vCPU-minutes."]}}